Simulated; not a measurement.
{"step": "C2H2* → CHC* + H*", "face": "NiAl(100)", "about": "Part of a network of reactions for the thermal atomic layer deposition of NiAl on itself. The slab was cut from the crystal at rev-vdW-DF2's lattice (a = 2.881 Å), and is 8.6 Å thick, with its lowest 57% of atoms held and Al outermost. In rev-vdW-DF2 its surface energy is 26% above that of the lowest face that was tried, (110), at chemical potentials midway between those of the film's equilibria with its two neighbouring solids. In rev-vdW-DF2's tests of this slab with Cl, CO and an adatom, a finer k-mesh than the energies' moved an energy of adsorption by up to 0.02 eV (1.4%), a wider cell (where the site was the same) by 0.007 eV (0.4%), and more held layers by 0.03 eV (1.9%), where the percentages are of those energies' mean size.", "method": "Plane-wave PAW DFT in our DFT code. rev-vdW-DF2 made the structures and vibrations, from starts that learned potentials proposed, and r²SCAN+rVV10, optB88-vdW and RPBE are single points on those structures. optB88-vdW is close kin to rev-vdW-DF2, so their agreement shows little, and RPBE has no dispersion, so it binds large fragments too weakly. A star marks what is adsorbed. Each fragment is alone in its cell on a clean face, where a film that grows is crowded and rough. Energies are electronic, with no zero-point energy unless they say so. The slab is Al48Ni36, with its lowest 48 atoms held, in a cell of 1.00 nm² by 25 Å, with a dipole correction. Its k-mesh is 2×2 shifted for structures and 3×3 shifted for energies, which are extrapolated from a Gaussian smearing of 0.2 eV. Each energy had a search for lower electronic states. rev-vdW-DF2's also tested for a magnet, and the other methods have spin only where it found one. Wavenumbers are with the slab held still, so by the reduced mass the stretch of a bond to one of its atoms is too low, by up to about half where that atom is much the lighter. Reactants and products are each at their lowest found, and apart, from runs that aren't among those timed here. Free molecules and solids were relaxed in rev-vdW-DF2 too, in cells and meshes of their own, and each method has one cutoff for them and the slab. Atoms count as bonded within 1.22 times the sum of their covalent radii plus 0.1 Å, and hollows of different stacking aren't told apart.", "search": "The learned potential PET-MAD began 18 scans and 40 guesses with the bonds half made, and refined the lowest, which it also tried at 24 other places. Another learned potential climbed from 32 copies of the lowest tops. DFT tried 1 of the lowest paths, and a lower one may exist. Moves between sites and conformers are taken to be faster than the step. One calculator jumped between all these structures, which is the likely cause of any warning on its trajectory's energy.", "known_errors": ["Against 15 barriers of small molecules on Ru, Rh, Ir and NiAl, derived from measurements (three are those of functionals that match molecular beams, one of them RPBE), the mean absolute error was 0.41 eV (46% of the mean size) in rev-vdW-DF2, 0.50 (55%) in r²SCAN+rVV10, 0.35 (39%) in optB88-vdW and 0.16 (18%) in RPBE. On average rev-vdW-DF2 put the 7 from the gas 0.56 eV (77%) too low, the 5 splittings on the surface 0.29 eV (31%) too low and the 3 recombinations 0.28 eV (22%) too high. In rev-vdW-DF2, 29 differences between them of over 0.2 eV (0.87 on average) were 58% off, and 86% had the right sign. So rev-vdW-DF2 missed our pass mark (0.2 eV and 25%, with differences under 50% off and 85% right in sign). RPBE met it. Trends between faces are barely tested. No measured case had a halogen, a precursor or a large ligand, or was on Mo or a silicide.", "A random 162 steps were searched again on PET-MAD alone, about three times as hard and from another seed. In rev-vdW-DF2 its top was over 0.1 eV lower (about 14% of a typical barrier) in 24, and that much higher in 11. Only 10 of the lower ones were converged saddles that lead to the products, and those were at most 0.5 eV lower.", "As a test of the program alone, VASP made r²SCAN+rVV10 single points on the same structures for 1099 steps of smaller fragments without spin. Its barriers differed from our DFT code's by a mean 0.004 eV (0.6% of their mean size), and by at most 0.03."], "outcome": "The top is a saddle that was converged on DFT's forces, with a negative curvature along its mode. DFT relaxations from its two sides gave the structures before and after it. Those could stop at 0.05 eV/Å, so either may be a shelf and no true minimum.", "top_above_the_reactants_eV": {"rev-vdW-DF2": 1.39, "r²SCAN+rVV10": 1.3, "optB88-vdW": 1.45, "RPBE": 1.54, "range": "0.24 eV, 17% of their mean size (0.15 eV without RPBE)"}, "top_above_the_free_molecule_eV": {"rev-vdW-DF2": -1.72, "r²SCAN+rVV10": -1.9, "optB88-vdW": -1.7, "RPBE": -0.99, "range": "0.91 eV, 58% of their mean size (0.20 eV without RPBE)", "signs": "agree"}, "reaction_energy_eV": {"rev-vdW-DF2": 0.5, "r²SCAN+rVV10": 0.42, "optB88-vdW": 0.5, "RPBE": 0.64, "range": "0.22 eV, 43% of their mean size (0.08 eV without RPBE)", "signs": "agree"}, "rates": {"about": "By transition-state theory, at kT/h over the highest in free energy of the top and the two sides, with no tunnelling, diffusion or count of equivalent paths. Where two fragments meet, a constant is per site, and is to be multiplied by both coverages. The adsorbate's atoms vibrate harmonically on a rigid slab, with imaginary modes and those under 50 cm⁻¹ raised to that, which understates the entropy of what is loosely bound.", "°C": [200, 300, 400], "forward": {"rev-vdW-DF2_zero_point_change_to_the_top_eV": -0.13, "rev-vdW-DF2_prefactor_over_the_top_at_300_°C_per_s": "1.0e+13", "log10_rate_constant_per_s": {"rev-vdW-DF2": [-0.4, 2.0, 3.7], "r²SCAN+rVV10": [0.5, 2.7, 4.3], "optB88-vdW": [-1.1, 1.4, 3.2], "RPBE": [-2.1, 0.6, 2.5], "range": [2.6, 2.1, 1.8], "range_without_RPBE": [1.6, 1.3, 1.1]}}, "backward": {"rev-vdW-DF2_zero_point_change_to_the_top_eV": -0.01, "rev-vdW-DF2_prefactor_over_the_top_at_300_°C_per_s": "6.0e+12", "log10_rate_constant_per_s": {"rev-vdW-DF2": [3.3, 5.0, 6.2], "r²SCAN+rVV10": [3.4, 5.1, 6.2], "optB88-vdW": [2.6, 4.4, 5.7], "RPBE": [3.2, 4.9, 6.0], "range": [0.8, 0.7, 0.5], "range_without_RPBE": [0.8, 0.7, 0.5]}}, "from_the_gas": {"about": "Of an ideal gas that is trapped at every collision, and then either leaves or takes this step, on 15 sites a nm².", "collisions_per_site_and_s_at_10_Pa": [16000.0, 14000.0, 13000.0], "log10_chance_per_collision": {"rev-vdW-DF2": [0.0, 0.0, 0.0], "r²SCAN+rVV10": [0.0, 0.0, 0.0], "optB88-vdW": [0.0, 0.0, 0.0], "RPBE": [0.0, 0.0, 0.0], "range": [0.0, 0.0, 0.0], "range_without_RPBE": [0.0, 0.0, 0.0]}}}, "in_rev-vdW-DF2": {"apart": {"C2H2*": "C to 2 Al (×2)", "CHC*": "C to 4 Al and 1 Ni; C to 2 Al", "H*": "H to 1 Al"}, "along_the_path": {"before": {"eV_against_the_top_on_the_structures_mesh": -1.35, "parting_C3–H4_Å": 1.1, "bonded": "C to 2 Al (×2)"}, "top": {"eV_against_the_top_on_the_structures_mesh": 0.0, "parting_C3–H4_Å": 1.76, "bonded": "C to 2 Al; C to 3 Al and 1 Ni; H to 1 Al"}, "after": {"eV_against_the_top_on_the_structures_mesh": -0.34, "parting_C3–H4_Å": 2.76, "bonded": "C to 2 Al; C to 4 Al and 1 Ni; H to 1 Al"}}, "at_the_top": {"bonds_to_the_slab_Å": {"C1–Al(s)": [2.02, 2.06], "C3–Al(s)": [1.95, 2.27, 2.36], "C3–Ni(s)": [2.19], "H4–Al(s)": [1.64]}, "own_bonds_Å": {"C1–H2": 1.1, "C1–C3": 1.43}, "bader_charge_e": -2.66, "bader_charges_e": {"C1": -1.09, "H2": 0.04, "C3": -1.11, "H4": -0.5}, "work_function_eV": {"clean": 4.22, "with_it": 4.27}, "d_band_centre_of_the_bonded_atoms_when_clean_eV": -1.98, "largest_move_of_a_slab_atom_Å": 0.16, "wavenumbers_cm-1": "774i 295 315 405 446 521 632 751 1013 1159 1646 2983", "structure_Å": "C1 0.00 0.00 1.41; H2 -0.02 0.22 2.49; C3 -0.87 -0.96 0.82; H4 -0.46 -2.52 1.53; Al(s) -0.83 1.25 0.01; Al(s) 1.50 -0.31 0.09; Ni(s) -0.55 -0.90 -1.35; Al(s) -2.64 -1.28 0.05; Al(s) -0.12 -2.92 -0.03"}}, "notes": ["No barrier was sought between the gas and its adsorbed state."], "run_times": ["a search for a fragment's poses with the learned potential PET-MAD (88 atoms): 296 s on 16 vCPUs (Intel Xeon).", "a search for a step's saddles with the learned potential PET-MAD (88 atoms): 349 s on 16 vCPUs (AMD EPYC).", "rev-vdW-DF2 search for a saddle and its ends in our DFT code, with the learned potential PET-MAD choosing the steps (88 atoms): 341 s on 16 vCPUs (AMD EPYC).", "rev-vdW-DF2 relaxation of a slab in our DFT code (84 atoms): 53 s on 16 vCPUs (Intel Xeon).", "rev-vdW-DF2 single point on a slab in our DFT code, with a search for lower electronic states, 3 runs (84 to 88 atoms): 25 to 564 s each on 16 vCPUs (AMD EPYC, Intel Xeon).", "r²SCAN+rVV10 single point on a slab in our DFT code, with a search for lower electronic states, 2 runs (84 to 88 atoms): 178 to 214 s each on 16 vCPUs (Intel Xeon).", "optB88-vdW single point on a slab in our DFT code, with a search for lower electronic states, 2 runs (84 to 88 atoms): 37 to 42 s each on 16 vCPUs (AMD EPYC).", "RPBE single point on a slab in our DFT code, with a search for lower electronic states, 2 runs (84 to 88 atoms): 58 to 89 s each on 16 vCPUs (Intel Xeon).", "searches for saddles and their ends with a learned potential, and not DFT (88 atoms): 6 s on one shared H100.", "rev-vdW-DF2 force constants of an adsorbate by finite differences in our DFT code (88 atoms): 355 s on 16 vCPUs (Intel Xeon)."]}